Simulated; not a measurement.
{"formula": "BaPd(SeO3)2", "space_group": "C2/c", "property": "phonon spectrum", "method": {"name": "harmonic phonons by finite displacements in r²SCAN", "program": "The DFT code for the forces and phonopy 4.13 for the dynamical matrices, with our own scripts for the force constants, their interpolation and the sums", "known_error": "In our tests of r²SCAN on insulators without moments, the highest optical frequency at Γ, without any longitudinal shift, was typically 1.3% from the measured one (91 crystals) and the entropy at 298 K 1.2% (62), with nine in ten within about 6 and 4%, but one soft polar mode was 30% too low. Those tests had phonopy's usual interpolation, and not this one, which hasn't been tested against measurement. It's least sure for the softest sound waves, which it can make too stiff or too soft, and so for the displacements, above all in layers, chains or molecules."}, "notes": ["The force constants are from frozen waves at 6 distinct wavevectors, on a superlattice that is at least 9 Å across. One further wave was calculated apart, and the interpolation doesn't use it.", "The LO–TO splitting is from Born charges and ε∞ found by perturbation theory with r²SCAN.", "On a superlattice under 10 Å across the displacements may be off by 5% or more, since it has few of the long waves on which they rest.", "The sums over the modes are given whether or not the crystal survives to each temperature, and leave out anharmonicity and thermal expansion.", "An instability between the calculated wavevectors could be missed, as could a weak one to a uniform strain.", "The Debye temperature is that of a Debye spectrum with the same mean frequency, and can lie far from the usual one, which rests on the sound waves.", "Wavevectors q are in the reciprocal axes of the conventional cell.", "The remaining notes are on the crystal's structure and ground state.", "In our tests on compounds of Rh, Ir, Pd, Pt or Au with oxygen or a halogen, the gap in r²SCAN was typically 30 to 50% narrower than HSE06's, which may itself be too wide."], "structure": {"cell": {"a": 8.332, "b": 5.212, "c": 15.933, "beta": 91.34}, "sites": [["Ba", "4e", 0, 0.034, 0.25], ["Pd", "4a", 0, 0, 0], ["Se", "8f", 0.1371, 0.4904, 0.0913], ["O", "8f", 0.0424, 0.217, 0.6023], ["O", "8f", 0.032, 0.2948, 0.4191], ["O", "8f", 0.1874, 0.4412, 0.1925]], "relaxed_in": "r²SCAN", "starting_structure": "a calculated one from the Materials Project"}, "values": {"has_imaginary_modes": false, "highest_frequency_cm-1": 845, "optical_frequencies_at_gamma_cm-1": [31, 44, 49, 49, 68, 70, 71, 74, 81, 96, 108, 114, 115, 119, 121, 131, 143, 151, 158, 166, 168, 183, 186, 223, 230, 237, 248, 262, 269, 280, 280, 303, 311, 357, 357, 359, 362, 478, 481, 510, 512, 549, 549, 585, 600, 628, 632, 645, 645, 698, 727, 734, 736, 809, 841, 842, 843], "frequencies_at_zone_boundary_cm-1": {"q = (0, 0, 1/2)": [18, 18, 27, 27, 42, 42, 57, 57, 68, 68, 77, 77, 105, 105, 116, 116, 120, 120, 146, 146, 160, 160, 167, 167, 185, 185, 225, 225, 244, 244, 265, 265, 280, 280, 309, 309, 358, 358, 361, 361, 479, 479, 511, 511, 549, 549, 600, 600, 632, 632, 645, 645, 725, 725, 735, 735, 841, 841, 843, 843], "q = (1, 0, 0)": [30, 30, 46, 62, 62, 67, 71, 74, 91, 93, 98, 102, 104, 107, 112, 112, 118, 121, 125, 132, 139, 149, 163, 168, 178, 181, 220, 224, 232, 239, 261, 271, 273, 277, 305, 308, 355, 357, 371, 375, 485, 487, 515, 517, 543, 552, 587, 597, 639, 640, 651, 652, 712, 720, 746, 748, 811, 814, 818, 822], "q = (1, 0, 1/2)": [32, 32, 53, 53, 68, 68, 70, 70, 93, 93, 97, 97, 108, 108, 114, 114, 118, 118, 127, 127, 145, 145, 166, 166, 179, 179, 221, 221, 236, 236, 264, 264, 277, 277, 307, 307, 356, 356, 373, 373, 486, 486, 516, 516, 547, 547, 593, 593, 640, 640, 652, 652, 716, 716, 747, 747, 812, 812, 820, 820], "q = (1/2, 1/2, 0)": [40, 43, 49, 54, 55, 71, 75, 80, 81, 83, 89, 92, 102, 108, 112, 123, 126, 130, 135, 144, 179, 180, 184, 187, 199, 200, 212, 218, 230, 240, 243, 249, 256, 264, 281, 282, 348, 354, 373, 379, 490, 503, 534, 536, 540, 542, 567, 573, 630, 645, 681, 705, 709, 721, 735, 757, 813, 818, 819, 823], "q = (1/2, 1/2, 1/2)": [40, 42, 49, 53, 58, 68, 69, 79, 84, 88, 89, 96, 98, 104, 117, 121, 127, 128, 137, 143, 178, 180, 184, 186, 199, 199, 212, 218, 230, 241, 245, 246, 256, 264, 281, 281, 349, 353, 374, 378, 491, 502, 533, 537, 539, 542, 570, 571, 630, 645, 681, 705, 709, 718, 739, 756, 813, 817, 820, 823]}, "dispersion_cm-1": {"(ζ, 0, 0)": {"ζ = 0": [0, 0, 0, 31, 44, 49, 50, 68, 71, 71, 81, 81, 96, 108, 115, 119, 121, 124, 133, 143, 151, 158, 166, 170, 184, 186, 223, 233, 237, 248, 262, 269, 280, 281, 311, 316, 357, 359, 361, 362, 478, 481, 510, 515, 549, 549, 586, 600, 632, 638, 645, 645, 727, 734, 736, 736, 811, 841, 842, 843], "ζ = 1/2*": [22, 34, 42, 42, 51, 56, 59, 73, 81, 82, 85, 98, 101, 108, 112, 118, 119, 121, 128, 130, 150, 153, 168, 168, 180, 182, 225, 226, 236, 239, 262, 265, 278, 279, 308, 312, 355, 357, 366, 370, 482, 484, 513, 515, 546, 551, 586, 600, 634, 639, 647, 648, 709, 727, 741, 747, 812, 821, 830, 833], "ζ = 1": [30, 30, 46, 62, 62, 67, 71, 74, 91, 93, 98, 102, 104, 107, 112, 112, 118, 121, 125, 132, 139, 149, 163, 168, 178, 181, 220, 224, 232, 239, 261, 271, 273, 277, 305, 308, 355, 357, 371, 375, 485, 487, 515, 517, 543, 552, 587, 597, 639, 640, 651, 652, 712, 720, 746, 748, 811, 814, 818, 822]}, "(0, ζ, 0)": {"ζ = 0": [0, 0, 0, 31, 45, 49, 49, 68, 71, 74, 80, 84, 96, 108, 114, 115, 120, 121, 131, 143, 151, 158, 167, 168, 183, 186, 230, 231, 237, 248, 262, 269, 280, 287, 303, 311, 357, 357, 359, 376, 478, 481, 512, 512, 549, 549, 585, 600, 628, 645, 645, 698, 704, 734, 736, 765, 809, 841, 842, 843], "ζ = 1/2*": [36, 42, 49, 57, 65, 71, 73, 76, 80, 88, 90, 93, 95, 108, 117, 121, 127, 129, 139, 141, 179, 180, 185, 187, 199, 200, 214, 217, 235, 235, 238, 245, 262, 263, 281, 284, 346, 355, 372, 381, 493, 500, 536, 537, 539, 540, 567, 572, 637, 640, 692, 692, 711, 722, 740, 755, 813, 818, 821, 823], "ζ = 1": [30, 30, 46, 62, 62, 67, 71, 74, 91, 93, 98, 102, 104, 107, 112, 112, 118, 121, 125, 132, 139, 149, 163, 168, 178, 181, 220, 224, 232, 239, 261, 271, 273, 277, 305, 308, 355, 357, 371, 375, 485, 487, 515, 517, 543, 552, 587, 597, 639, 640, 651, 652, 712, 720, 746, 748, 811, 814, 818, 822]}, "(0, 0, ζ)": {"ζ = 0": [0, 0, 0, 31, 44, 49, 50, 68, 71, 71, 75, 81, 96, 108, 114, 115, 119, 121, 143, 151, 158, 160, 166, 168, 184, 186, 223, 231, 237, 248, 262, 269, 280, 280, 306, 311, 357, 359, 360, 362, 478, 481, 510, 512, 549, 549, 599, 600, 632, 633, 645, 645, 724, 727, 734, 736, 841, 842, 842, 843], "ζ = 1/4*": [9, 14, 22, 26, 40, 47, 56, 64, 68, 70, 75, 78, 101, 107, 115, 115, 119, 121, 144, 149, 159, 160, 167, 168, 184, 186, 224, 228, 240, 247, 263, 267, 280, 280, 307, 310, 357, 358, 360, 362, 479, 480, 511, 512, 549, 549, 599, 600, 632, 633, 645, 645, 724, 726, 734, 736, 841, 841, 842, 843], "ζ = 1/2": [18, 18, 27, 27, 42, 42, 57, 57, 68, 68, 77, 77, 105, 105, 116, 116, 120, 120, 146, 146, 160, 160, 167, 167, 185, 185, 225, 225, 244, 244, 265, 265, 280, 280, 309, 309, 358, 358, 361, 361, 479, 479, 511, 511, 549, 549, 600, 600, 632, 632, 645, 645, 725, 725, 735, 735, 841, 841, 843, 843]}}, "density_of_states": {"bin_width_cm-1": 50, "percent_of_modes": [5, 15, 13, 10, 7, 8, 1, 6, 0, 3, 6, 4, 4, 3, 6, 1, 7]}, "mean_frequency_cm-1": 332, "mean_frequency_by_element_cm-1": {"Ba": 90, "Pd": 189, "Se": 244, "O": 426}, "debye_temperature_of_the_mean_frequency_K": 637, "widest_gap_cm-1": 97, "branch_groups": [{"branches": 26, "range_cm-1": [0, 200], "kinetic_energy_percent": {"O": 32, "Se": 30, "Ba": 23, "Pd": 16}}, {"branches": 10, "range_cm-1": [211, 318], "kinetic_energy_percent": {"O": 70, "Se": 15, "Pd": 14}}, {"branches": 4, "range_cm-1": [346, 381], "kinetic_energy_percent": {"O": 90}}, {"branches": 2, "range_cm-1": [478, 503], "kinetic_energy_percent": {"O": 89}}, {"branches": 4, "range_cm-1": [510, 554], "kinetic_energy_percent": {"O": 86}}, {"branches": 2, "range_cm-1": [567, 608], "kinetic_energy_percent": {"O": 81, "Pd": 12}}, {"branches": 8, "range_cm-1": [628, 765], "kinetic_energy_percent": {"O": 86, "Se": 14}}, {"branches": 4, "range_cm-1": [809, 845], "kinetic_energy_percent": {"O": 86, "Se": 14}}], "zero_point_energy_meV_per_atom": 61.7, "vibrational_free_energy_meV_per_atom": {"50 K": 61, "100 K": 58, "200 K": 43, "298 K": 21, "600 K": -84, "1000 K": -279}, "vibrational_entropy_J_per_K_mol_atoms": {"50 K": 3.5, "100 K": 9.1, "200 K": 18.4, "298 K": 25.5, "600 K": 40.5, "1000 K": 52.6}, "isochoric_heat_capacity_J_per_K_mol_atoms": {"50 K": 5.7, "100 K": 10.6, "200 K": 16.2, "298 K": 19.4, "600 K": 23.1, "1000 K": 24.2}, "isochoric_specific_heat_at_298_K_J_per_g_K": 0.389, "mean_on_site_force_constant_N_per_m": {"Ba": 82, "Pd": 348, "Se": 524, "O": 227}, "rms_displacement_along_one_axis_at_298_K_Å": {"Ba": 0.116, "Pd": 0.108, "Se": 0.115, "O": 0.143}, "rms_displacement_along_one_axis_at_0_K_Å": {"Ba": 0.041, "Pd": 0.039, "Se": 0.043, "O": 0.067}, "rms_displacement_by_axis_at_298_K_Å": {"Ba": {"a": 0.125, "b": 0.122, "c": 0.101}, "Pd": {"a": 0.129, "b": 0.09, "c": 0.102}, "Se": {"a": 0.126, "b": 0.111, "c": 0.109}, "O": {"a": 0.168, "b": 0.132, "c": 0.125}}}, "ground_state": {"method": "r²SCAN", "program": "dft", "energy_above_hull_meV_per_atom": 0, "magnetic_order": "none"}, "notes_on_the_results": {"notes": ["For the interpolation, each force constant, apart from the dipoles' part, which is summed by Ewald's method, is shared among its pair's periodic images, with weights that fall as the seventh power of their distance, and the shares are then adjusted to meet Born and Huang's conditions of rotational invariance and zero stress. That leaves the modes at the superlattice's own wavevectors as they were calculated.", "Calculated apart, the lowest mode is 18 cm⁻¹ at q = (1/2, 0, −1/4), where the interpolation gives 17.", "The optical frequencies at Γ are without the shift of the longitudinal modes, which takes none above the highest.", "The zone's boundary is listed only where a wave doubles the cell. The softest mode there has 31% of its kinetic energy on Se, 31% on Ba, 21% on O and 17% on Pd, and moves the atoms mostly along a.", "The dispersion's lines are in the reciprocal axes of the conventional cell, and run from Γ up to the wave that doubles the primitive cell. A point with * is interpolated, which is least sure for the lowest branches, and can make a real mode imaginary, or an imaginary one real. At ζ = 0 the longitudinal modes have their shift for that direction. On a superlattice under 10 Å across, a low mode with * can be off by half or more, as one was in our test of HfVGe."]}, "run_times": {"this_property": ["r²SCAN single point, 162 runs: from 16 s (20 atoms, 96 k-points) to 1.7 min (80 atoms, 20 k-points) on 16 vCPUs (AMD EPYC), summing to 2.2 h.", "r²SCAN DFPT permittivity and Born charges with their ground state (20 atoms, 48 k-points, further k-points of its own for the field's response): 30 s on 16 vCPUs (AMD EPYC).", "phonopy, phonon spectrum and thermal properties from given force constants (20 atoms): 5 s on 4 vCPUs (AMD EPYC).", "phonopy, phonon spectrum and thermal properties from given force constants (20 atoms): 56 s on 1 vCPU (Intel Xeon).", "phonopy, phonon density of states from given force constants (20 atoms): 16 s on 1 vCPU (Intel Xeon).", "phonopy, phonon dispersion from given force constants (20 atoms): 1 s on 1 vCPU (Intel Xeon).", "Together these used 36 vCPU-hours."]}}